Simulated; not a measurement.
{"formula": "ScIn2Ga", "space_group": "P4/mmm", "property": "optical response and colour of a metal", "method": {"name": "r²SCAN", "program": "dft", "known_error": "In our tests on 21 metals, its reflectance near 633 nm missed the measured one by 4 percentage points in the median, but by 19 to 28 in copper, TiN and AuAl₂, and in an earlier test by 38 in VN."}, "notes": ["The spectrum is that of independent particles, without local fields or spin–orbit coupling. The free electrons' damping isn't calculated, but taken as 0.1 eV. The transitions between bands are smeared by 0.1 eV, and their lifetimes, which would smooth peaks and dips, are left out.", "A reflectance is a flat surface's at normal incidence, and the colour is that of its mirror reflection in daylight. They and ε are means over polarisations. The film is free-standing and has that mean ε, and the sunlight is AM1.5G. The sphere is far smaller than the wavelength, and a value for a range is a mean over photon energy.", "The lowest plasmon is taken as the first energy at which ε₁ rises through zero with an ε₂ under 2, or under 5 if that zero is sharp. The strongest peak of energy loss can lie far higher. Over 8 eV ε₁ often grazes zero, so the plasmon can be many eV wide, and another zero could have counted. Its energy hasn't been tested against measurement."], "structure": {"cell": {"a": 4.321, "c": 4.462}, "sites": [["Sc", "1a", 0, 0, 0], ["In", "2e", 0, 0.5, 0.5], ["Ga", "1c", 0.5, 0.5, 0]], "relaxed_in": "r²SCAN", "starting_structure": "a calculated one from the Alexandria database"}, "values": {"unscreened_plasma_energy_of_free_electrons_eV": 6.31, "least_unscreened_plasma_energy_over_polarisations_eV": 6.04, "polarisation_of_plasmon_and_onset": "none, as they are those of the mean ε", "lowest_plasmon_eV": 12.82, "interband_onset_eV": null, "reflectance_percent": {"450 nm": 63, "550 nm": 70, "633 nm": 72, "650 nm": 71}, "permittivity_at_633_nm": {"ε1": -18, "ε2": 32}, "interband_ε2": {"0.5 eV": 29, "0.75 eV": 18, "1 eV": 41, "1.25 eV": 35, "1.5 eV": 42, "2 eV": 29, "3 eV": 13, "5 eV": 7.8}, "plasmonic_quality_−ε1/ε2_at_633_nm": 0.55, "colour_CIELAB": {"L*": 87, "a*": 0, "b*": 6, "C*": 6}, "sunlight_absorbed_by_an_opaque_piece_percent": 31, "daylight_through_a_10_nm_film_percent": 17, "width_of_hyperbolic_range_eV": 0.0, "absorption_of_a_small_sphere_in_water_um2_per_um3": {"400 to 700 nm": 13, "700 to 1350 nm": 3.5}, "mean_interband_ε2_from_800_to_2500_nm": 32}, "ground_state": {"method": "r²SCAN", "program": "dft", "energy_above_hull_meV_per_atom": 39, "magnetic_order": "none"}, "notes_on_the_results": {"notes": ["The free electrons' plasma energy is 6.31 eV (6.4 across c and 6.0 along c). With the transitions between bands, the lowest plasmon lies at 12.82 eV, where the mean ε₁ rises through zero and ε₂, with the free electrons' part, is 0.12.", "Up to 8 eV, the mean ε₂ of the transitions between bands has local peaks of 42 at 1.6 eV and 16 at 3.8 eV. It is already over 1 at 0.3 eV, the lowest energy that is looked at, so no onset is given. A clear window, in which it stays under 1 just above the plasmon, is looked for only where the plasmon lies under 5 eV.", "At 633 nm, depending on the polarisation, it reflects 71% across c and 74% along c, a contrast of 4 points by the unrounded values.", "The absorption of a small sphere of it in water has no strong, clear peak between 0.5 and 5 eV, but rises to 58 μm² per μm³ by 5 eV. The sphere's plasmon needs ε₁ near −3.5 and a small ε₂.", "From 1.32 eV to 1.44 eV, ε₁ is negative for one polarisation and positive for another. But to count as hyperbolic it has to be larger in size than ε₂ in both, and no such range is 0.05 eV wide. Within that stretch it comes nearest at 1.36 eV, where ε is 0.97 + 37i across c and −5.9 + 45i along c."]}, "run_times": {"this_property": ["r²SCAN single point with independent-particle optics (4 atoms, 686 k-points, 56 bands, k·p interpolation between the k-points): 34 s on 4 vCPUs (AMD EPYC)."]}}